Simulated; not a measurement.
{"formula": "NaSbF6", "space_group": "Fm-3m", "property": "refractive index and optical absorption", "method": {"name": "r²SCAN by independent particles, moved to HSE06's gap, without excitons, local fields, phonons or spin–orbit coupling", "program": "dft", "known_error": "In our tests on 54 crystals with direct gaps over 1.2 eV, it missed the refractive index measured below the gap by 3% on average, while Abbe numbers were about a quarter too high, and absorption near the edge was often only half the measured."}, "notes": ["If p, d or f levels of Sb form a band edge, spin–orbit coupling mixes them, which can brighten a weak or forbidden transition, though not one that parity forbids.", "The onsets rest on HSE06's gap, which is too narrow in such halides, and leave out excitons, which lower a real edge and so take back part of that error. In our tests on five, that gap lay from 1.5 eV under the measured edge of absorption to 0.3 above it.", "The remaining notes are on the crystal's structure and ground state.", "A real form can lie above another if it is made at high pressure or temperature. DFT can also misrank two forms, as r²SCAN puts rutile above anatase, and hcp Co above bcc.", "The gap of a halide in r²SCAN is typically 25 to 35% too narrow, by our tests."], "caution": "The crystal's structure or ground state is in some doubt; see the notes after the results.", "values": {"refractive_index_at_long_wavelengths": 1.32, "electronic_permittivity": 1.75, "refractive_index_at_589_nm": 1.33, "abbe_number": 89, "onset_of_direct_absorption_at_1_per_μm_eV": 8.41, "onset_above_band_gap_eV": 0.7, "onset_of_direct_absorption_at_10_per_μm_eV": 8.59, "direct_absorption_at_589_nm_per_μm": 0, "efficiency_of_an_ideal_solar_cell_0.5_μm_thick_by_direct_absorption_percent": 0.0}, "structure": {"cell": {"a": 8.315}, "sites": [["Na", "4a", 0, 0, 0], ["Sb", "4b", 0.5, 0.5, 0.5], ["F", "24e", 0.2726, 0, 0]], "relaxed_in": "r²SCAN", "starting_structure": "a calculated one from the Materials Project"}, "ground_state": {"method": "r²SCAN", "program": "dft", "energy_above_hull_meV_per_atom": 7, "magnetic_order": "none"}, "notes_on_the_results": {"notes": ["Every transition is moved up by 1.45 eV, which makes the least direct gap 7.71 eV, as in HSE06. That is also its band gap.", "The transition across r²SCAN's least direct gap, at Γ, is forbidden or nearly so: its Kane energy 2|p|²/m is under 0.01 eV. The first transition at that point whose mean Kane energy is 1 eV or more lies 0.72 eV higher.", "Direct absorption that is under 1 per μm, but can still matter in a thick piece, begins at the least direct gap of 7.71 eV.", "Up to 15 eV, the mean ε₂, smoothed, has peaks of 1.5 at 9.4 eV, 3.1 at 12.0 eV and 1.2 at 13.9 eV.", "The remaining notes are on the crystal's structure and ground state.", "The crystal lies 7 meV per atom above another structure of this formula, one built by analogy with a form of NaBiF₆, in space group R-3."]}, "run_times": {"this_property": ["HSE06 single point (8 atoms, 4×4×4 k-mesh): 8 s on 16 vCPUs (AMD EPYC).", "r²SCAN single point with independent-particle optics, 2 runs (8 atoms, 5×5×5 k-mesh): 3 s (1 k-point for the optics, 20 empty bands) and 21 s (32 empty bands) on 4 vCPUs (AMD EPYC).", "Together these used 3.7 vCPU-minutes."]}}